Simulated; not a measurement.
{"material": "amorphous Zn₆₃Ga₂₆In₁₁ oxide", "family": "amorphous oxide semiconductors", "design": {"base": "Zn", "second": "In", "second_percent": 11, "third": "Ga", "third_percent": 26, "fourth": null, "fourth_percent": 0}, "nominal_atomic_percent": {"Ga": 11.9, "In": 5.03, "O": 54.23, "Zn": 28.83}, "method": "One cell of this glass, which learned potentials quenched from the melt and DFT then relaxed. One cell's values scatter about the glass's. Springs kept the hot anions from pairing. So fast a quench leaves more disorder than a real glass has, and the composition may really crystallise or unmix. VASP then calculated the cells in r²SCAN+rVV10 at one k-point, without spin. A cell counts as relaxed if no force is over 0.15 eV/Å. A learned potential proposes how the ions follow a strain or a field, and directions in which it slides are pinned. That can leave one cell's modulus a fifth too high. The moduli are Voigt's averages, an upper bound. Neighbours are counted within 1.32 times the cation's usual distance to its three nearest anions, and their means are over the cations. The mean bond length averages each kind of bond's median. The formation energy is from the elements' crystals and molecules, whose runs had their own cutoff and k-meshes, with no correction. The electrons' responses are plain r²SCAN's. ε∞ is from our DFT code, by perturbation theory on a 3×3×3 mesh, with the cells as VASP had relaxed them. The ions' part of κ is VASP's, with Born charges from a finite field at one k-point. The spectrum is VASP's, of independent electrons on a 3×3×3 mesh, with the empty bands raised by HSE06's shift. Tauc's line is fitted where α is 30,000 to 200,000 per cm, and no gap is given where it ends well below the cells' lowest transitions. The index is at 633 nm, from our DFT code's ε∞, with that spectrum's dispersion.", "check_against_measurements": {"summary": "Against measurements on dense films and bulk glasses of oxides and oxynitrides, this method's mean error, and its root-mean-square error in a change, were: density 1% low and 5% (45 cases); Young's modulus 18% low and 21% (29 cases); index 1% high and 3% (34 cases); dielectric constant κ 3% low and 37% (76 cases); Tauc gap 13% low and 23% (31 cases, and 1 with no value). Over amorphous materials of all sorts, they were 1% high and 2% for 50 bond lengths, and 1% high and 13% for 53 coordination numbers. No formation energy or thermal conductivity was compared. Those cases had ε∞ from VASP's finite field at one k-point, so the index and κ with our DFT code's ε∞ haven't been compared with measurements.", "properties": {"density": {"bar": "met", "least_change_taken_as_resolved": "12%"}, "Young's modulus": {"bar": "missed, with an error in a change of 21% (23% among films), against a bar of 11% and 64% for predicting no change", "least_change_taken_as_resolved": "26%"}, "refractive index": {"bar": "missed, with an error in a change of 4.1% among films, against a bar of 3.5% and 19% for predicting no change", "least_change_taken_as_resolved": "7%"}, "dielectric constant κ": {"bar": "missed, with an error in a change of 37% (45% among films), against a bar of 15% and 90% for predicting no change", "least_change_taken_as_resolved": "57%"}, "mean bond length": {"bar": "missed, with an error in a change of 2.7% among films, against a bar of 2% and 22% for predicting no change", "least_change_taken_as_resolved": "4%"}, "mean coordination number": {"bar": "missed, with an error in a change of 13% (15% among films), against a bar of 10% and 69% for predicting no change", "least_change_taken_as_resolved": "17%"}}}, "atoms_in_the_cell": {"Ga": 11, "In": 5, "O": 52, "Zn": 28}, "density_g_per_cm3": 5.586, "youngs_modulus_gpa": 91.644, "mean_coordination": 4.25, "mean_bond_length_angstrom": 1.969, "formation_energy_ev_per_atom": -1.7, "static_dielectric_constant": 12.648, "refractive_index": 2.074, "bulk_modulus_gpa": 96.192, "shear_modulus_gpa": 34.165, "electronic_dielectric_constant": 4.07, "hse06_gap_between_levels_at_gamma_ev": 2.573, "failures": [], "structure_from_the_learned_potential": {"cubic_cell_side_angstrom": 10.628, "positions_angstrom": {"Ga": [[7.664, 5.49, 7.629], [10.461, 8.922, 6.898], [5.399, 0.512, 2.126], [2.064, 3.277, 5.78], [0.274, 6.741, 2.182], [8.08, 6.969, 2.848], [5.005, 3.195, 3.573], [5.637, 0.005, 5.019], [2.306, 9.147, 2.57], [7.793, 1.737, 3.285], [3.151, 6.558, 0.722]], "In": [[2.886, 0.687, 10.594], [5.455, 8.708, 10.344], [0.426, 1.118, 8.143], [2.362, 10.473, 5.7], [0.43, 9.135, 10.417]], "O": [[4.315, 7.37, 5.3], [1.704, 5.599, 1.809], [9.638, 0.107, 0.042], [2.087, 7.596, 10.21], [1.592, 5.602, 5.042], [4.933, 6.805, 0.153], [8.648, 8.713, 2.754], [5.977, 1.579, 4.045], [8.713, 5.654, 9.114], [4.231, 1.806, 9.425], [1.698, 10.421, 9.087], [6.79, 7.004, 7.153], [1.666, 2.172, 1.082], [4.411, 2.14, 2.001], [6.923, 0.933, 8.451], [10.175, 7.294, 0.57], [8.75, 5.023, 6.118], [9.825, 3.484, 0.705], [6.447, 3.693, 0.234], [8.402, 2.061, 5.329], [10.427, 8.138, 8.604], [6.623, 3.967, 7.842], [0.344, 3.222, 5.108], [3.167, 3.967, 7.062], [3.319, 6.675, 7.825], [4.551, 10.235, 0.744], [0.887, 8.15, 3.202], [1.784, 1.597, 6.672], [7.396, 3.555, 3.056], [9.631, 2.589, 8.227], [7.155, 0.837, 1.72], [4.644, 4.973, 2.849], [9.576, 7.83, 5.667], [9.539, 1.148, 2.913], [3.467, 7.739, 2.256], [5.36, 9.798, 3.413], [4.351, 0.326, 6.265], [6.744, 7.075, 4.09], [7.556, 6.08, 1.326], [7.531, 8.855, 10.357], [4.611, 9.146, 8.494], [2.65, 0.01, 3.647], [3.053, 3.135, 4.148], [9.608, 5.986, 3.265], [7.104, 9.902, 5.805], [9.473, 10.409, 7.649], [5.663, 4.058, 5.185], [1.634, 10.096, 1.176], [3.349, 4.685, 10.588], [0.163, 10.32, 5.307], [1.771, 8.706, 6.695], [0.945, 4.735, 9.319]], "Zn": [[9.718, 4.021, 9.489], [0.399, 6.526, 9.378], [2.829, 5.002, 8.681], [2.525, 1.761, 2.8], [6.765, 2.661, 9.285], [8.343, 9.986, 1.405], [4.981, 7.545, 7.266], [4.984, 3.787, 6.995], [8.145, 4.1, 1.36], [5.32, 5.839, 4.655], [10.334, 1.45, 4.644], [4.91, 7.997, 3.502], [4.536, 3.142, 0.223], [7.975, 0.75, 6.708], [8.268, 10.338, 9.256], [7.585, 8.041, 5.693], [2.649, 5.084, 3.467], [9.657, 3.328, 6.492], [8.348, 7.059, 10.405], [7.615, 3.958, 4.934], [10.288, 5.988, 5.113], [10.324, 1.631, 1.186], [2.527, 6.911, 6.03], [2.674, 8.471, 8.523], [10.018, 9.107, 4.029], [5.724, 5.366, 1.155], [4.946, 0.468, 8.134], [1.425, 4.047, 0.524]]}}, "structure_relaxed_by_dft": {"cubic_cell_side_angstrom": 10.597, "positions_angstrom": {"Ga": [[7.645, 5.479, 7.618], [10.428, 8.896, 6.868], [5.385, 0.52, 2.115], [2.036, 3.327, 5.748], [0.273, 6.715, 2.181], [8.059, 6.941, 2.854], [4.985, 3.189, 3.563], [5.609, 10.578, 4.993], [2.319, 9.122, 2.57], [7.777, 1.728, 3.284], [3.143, 6.534, 0.704]], "In": [[2.872, 0.693, 10.554], [5.433, 8.687, 10.319], [0.411, 1.12, 8.135], [2.345, 10.465, 5.688], [0.428, 9.101, 10.387]], "O": [[4.295, 7.37, 5.28], [1.699, 5.576, 1.803], [9.618, 0.109, 0.019], [2.069, 7.576, 10.174], [1.612, 5.539, 5.058], [4.931, 6.779, 0.128], [8.617, 8.69, 2.748], [5.943, 1.557, 4.017], [8.713, 5.649, 9.095], [4.206, 1.815, 9.38], [1.692, 10.391, 9.051], [6.771, 7.0, 7.152], [1.657, 2.16, 1.057], [4.39, 2.145, 1.978], [6.901, 0.926, 8.423], [10.14, 7.271, 0.57], [8.727, 5.014, 6.108], [9.812, 3.477, 0.726], [6.447, 3.681, 0.242], [8.367, 2.052, 5.294], [10.377, 8.114, 8.579], [6.621, 3.945, 7.839], [0.307, 3.247, 5.074], [3.163, 3.95, 7.053], [3.318, 6.654, 7.804], [4.522, 10.213, 0.734], [0.899, 8.118, 3.213], [1.736, 1.623, 6.64], [7.364, 3.547, 3.049], [9.569, 2.57, 8.219], [7.141, 0.856, 1.689], [4.639, 4.979, 2.857], [9.555, 7.793, 5.634], [9.521, 1.109, 2.905], [3.471, 7.703, 2.237], [5.374, 9.741, 3.374], [4.329, 0.323, 6.244], [6.719, 7.027, 4.099], [7.531, 6.067, 1.325], [7.504, 8.841, 10.334], [4.593, 9.129, 8.473], [2.673, 0.018, 3.639], [3.039, 3.126, 4.126], [9.581, 5.937, 3.261], [7.083, 9.866, 5.789], [9.443, 10.384, 7.614], [5.645, 4.027, 5.192], [1.626, 10.067, 1.177], [3.344, 4.671, 10.564], [0.166, 10.299, 5.288], [1.768, 8.685, 6.675], [0.942, 4.705, 9.277]], "Zn": [[9.681, 4.003, 9.48], [0.373, 6.49, 9.336], [2.832, 4.983, 8.661], [2.509, 1.763, 2.78], [6.782, 2.637, 9.279], [8.318, 9.965, 1.395], [4.963, 7.545, 7.239], [4.976, 3.745, 7.004], [8.131, 4.105, 1.368], [5.288, 5.814, 4.714], [10.317, 1.46, 4.631], [4.928, 7.936, 3.463], [4.537, 3.136, 0.212], [7.945, 0.753, 6.681], [8.244, 10.295, 9.212], [7.574, 8.012, 5.679], [2.662, 5.081, 3.443], [9.609, 3.303, 6.482], [8.312, 7.048, 10.378], [7.595, 3.976, 4.91], [10.272, 5.947, 5.104], [10.295, 1.611, 1.18], [2.508, 6.903, 6.018], [2.667, 8.452, 8.496], [9.992, 9.099, 4.006], [5.706, 5.355, 1.163], [4.935, 0.476, 8.104], [1.409, 4.034, 0.529]]}}, "run_times": ["r²SCAN response to a field in our DFT code, 4 runs (96 to 103 atoms): 26 to 35 s each on one H100."]}